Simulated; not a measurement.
{"material": "amorphous Ca₀.₇Si₀.₃O₁.₁₁N₀.₁₂ on InP", "family": "amorphous insulators on silicon, germanium and other cubic channels", "design": {"channel": "InP", "host": "Ca", "guest": "Si", "share": 0.3, "nitrogen": 0.1}, "what": "one cell of amorphous Ca₀.₇Si₀.₃O₁.₁₁N₀.₁₂", "formula": "Ca35N6O56Si15", "method": "Quenched from the melt with the learned potential PET-MAD, which also gave the vibrations, and relaxed with its cell in r²SCAN (our DFT code). The gap with vibrations is from one snapshot, so its difference from the gap at rest is noisy. A gap is at Γ. It passes over one filled level for every 20 anions, and up to as many empty ones that are spread over fewer than ten atoms. Our DFT code is version 0.2.0, and VASP is version 6.6.1, in our patched build r10. PET-MAD gives forces in two ways, as the gradient of its energy and by a quicker direct prediction, which needn't agree with it. This cell was quenched with the gradient, and the glasses in the method's own check against measurements with the direct forces. The optical permittivity is from r²SCAN in VASP.", "check_against_measurements": {"summary": "This method failed its check, against internal photoemission from one group on 12 channels and photoemission from seven groups on silicon. Between channels, a change in the insulator's conduction edge over the channel's valence edge was 0.68 eV off (root mean square), where 0.5 was allowed and predicting no change gives 0.70. A change of insulator was 0.69 eV off for electrons, against 0.64, and 0.87 for holes, against 0.92. Without silica, both were about twice as far off as predicting no change. Against internal photoemission, the conduction edges of insulators other than silica lay 0.5 eV too low on silicon, on average, and 0.5 eV too high on germanium. Barriers for holes were 0.7 eV too high on average, and Al₂O₃'s and HfO₂'s on silicon 0.9 to 2.3 eV too high. Nine of the alloy channels weren't compared, SiGe among them. The channel's gap, which the barrier for electrons subtracts, is unchecked, as are the density, the permittivity and the bonds.", "properties": {}}, "caveats": ["By our own rule, a cell is partly crystallised if its cations' strongest Bragg peak is over half a perfect crystal's. Glassy ones have 0.15 to 0.4 of it, and some lie between.", "The hybrid's gaps of these glasses can miss those of real films by about 2 eV either way. Silica's is 9.9 eV against a measured 8.9 (Afanas'ev and Stesmans, 2000)."], "quench_ps": 14.1, "partly_crystallised": false, "density_g_cm3": 2.825, "optical_permittivity_zz": 2.969, "gap_ev": {"r2scan": 3.557, "hse06": 4.465, "dielectric_dependent_pbe0": 5.931, "dielectric_dependent_pbe0_with_vibrations": 5.81}, "cations": {"Ca": {"anions_around": 5.714, "median_bond_angstrom": 2.369}, "Si": {"anions_around": 3.933, "median_bond_angstrom": 1.648}}, "largest_force_left_ev_angstrom": 0.029, "structure_from_learned_potential": {"lattice_angstrom": [[11.853, 0.0, 0.0], [0.0, 11.853, 0.0], [0.0, 0.0, 11.853]], "sites_fractional": [["Ca", 0.9706, 0.2674, 0.4267], ["O", 0.615, 0.6835, 0.6618], ["Si", 0.2019, 0.3652, 0.6186], ["Si", 0.9362, 0.1647, 0.9627], ["Si", 0.6671, 0.302, 0.3737], ["Ca", 0.6782, 0.7946, 0.2972], ["Ca", 0.7987, 0.5327, 0.374], ["O", 0.5226, 0.8702, 0.9833], ["O", 0.6708, 0.3388, 0.6699], ["N", 0.4508, 0.3652, 0.8241], ["O", 0.9231, 0.6693, 0.4569], ["Ca", 0.5352, 0.8288, 0.5318], ["Ca", 0.4836, 0.3232, 0.6146], ["O", 0.2427, 0.4847, 0.6745], ["O", 0.1936, 0.6562, 0.4887], ["O", 0.054, 0.198, 0.0308], ["O", 0.5612, 0.1601, 0.8948], ["Si", 0.8737, 0.5938, 0.1504], ["O", 0.5015, 0.0355, 0.1349], ["Ca", 0.0347, 0.8195, 0.2606], ["O", 0.9109, 0.0773, 0.3896], ["O", 0.2849, 0.5907, 0.0654], ["Ca", 0.1915, 0.8512, 0.4988], ["Ca", 0.5731, 0.506, 0.7929], ["O", 0.7453, 0.5239, 0.5738], ["O", 0.3091, 0.9838, 0.5819], ["O", 0.3474, 0.1167, 0.3184], ["O", 0.7547, 0.6271, 0.2091], ["O", 0.5026, 0.8154, 0.1926], ["O", 0.5612, 0.2552, 0.4496], ["Ca", 0.8386, 0.0239, 0.2197], ["Ca", 0.7221, 0.2146, 0.8005], ["Si", 0.2755, 0.6718, 0.3785], ["O", 0.4636, 0.5288, 0.1677], ["O", 0.8959, 0.3702, 0.6483], ["Ca", 0.0622, 0.3712, 0.1299], ["Ca", 0.4101, 0.0256, 0.9376], ["Si", 0.3241, 0.915, 0.701], ["Ca", 0.9825, 0.202, 0.6953], ["O", 0.0918, 0.2682, 0.2846], ["N", 0.8121, 0.0779, 0.6954], ["O", 0.8561, 0.8485, 0.3388], ["Ca", 0.1091, 0.0972, 0.2006], ["Ca", 0.4608, 0.6754, 0.0378], ["O", 0.7568, 0.7359, 0.9088], ["O", 0.6325, 0.6552, 0.4367], ["Ca", 0.0472, 0.5647, 0.5608], ["Ca", 0.95, 0.4581, 0.8227], ["Ca", 0.6258, 0.4505, 0.1263], ["Ca", 0.4912, 0.5481, 0.3601], ["O", 0.1142, 0.4476, 0.9457], ["Ca", 0.1815, 0.2697, 0.9014], ["N", 0.9963, 0.8896, 0.5151], ["O", 0.2268, 0.7816, 0.3087], ["Ca", 0.5331, 0.098, 0.3454], ["Ca", 0.0719, 0.7877, 0.7538], ["Ca", 0.1061, 0.6318, 0.0139], ["O", 0.1281, 0.9978, 0.3692], ["Ca", 0.3044, 0.4984, 0.8662], ["O", 0.9053, 0.2676, 0.8742], ["O", 0.9922, 0.6223, 0.7282], ["O", 0.7667, 0.5337, 0.8185], ["O", 0.0598, 0.1217, 0.5383], ["O", 0.6936, 0.9264, 0.136], ["O", 0.1074, 0.3871, 0.5177], ["O", 0.4298, 0.6366, 0.835], ["O", 0.8929, 0.8619, 0.7787], ["O", 0.6352, 0.424, 0.3143], ["N", 0.7835, 0.3324, 0.4545], ["O", 0.6205, 0.5742, 0.9789], ["O", 0.684, 0.2055, 0.272], ["O", 0.8308, 0.1447, 0.0483], ["O", 0.352, 0.2076, 0.9576], ["Si", 0.5597, 0.9101, 0.1103], ["Ca", 0.9044, 0.8432, 0.9948], ["O", 0.0828, 0.7941, 0.9369], ["Si", 0.8891, 0.8027, 0.4678], ["Si", 0.8835, 0.9953, 0.779], ["Si", 0.7468, 0.6031, 0.9341], ["O", 0.459, 0.884, 0.7079], ["O", 0.3029, 0.3032, 0.5449], ["Si", 0.4741, 0.2692, 0.9236], ["Si", 0.7731, 0.3817, 0.5891], ["O", 0.2591, 0.0271, 0.0957], ["O", 0.7799, 0.8189, 0.5498], ["O", 0.9621, 0.6964, 0.1298], ["O", 0.9941, 0.9541, 0.1371], ["O", 0.5286, 0.3029, 0.0513], ["O", 0.6119, 0.948, 0.4169], ["O", 0.5143, 0.5132, 0.5665], ["Ca", 0.3344, 0.9353, 0.2384], ["Ca", 0.2279, 0.3697, 0.3626], ["O", 0.395, 0.7119, 0.4432], ["O", 0.2498, 0.7988, 0.6781], ["Si", 0.6255, 0.594, 0.5591], ["N", 0.9678, 0.048, 0.8804], ["Ca", 0.6475, 0.1544, 0.0824], ["O", 0.2777, 0.3818, 0.1627], ["Ca", 0.7656, 0.009, 0.5162], ["Ca", 0.2503, 0.1248, 0.4807], ["Ca", 0.5615, 0.7788, 0.8214], ["Ca", 0.8175, 0.6975, 0.7054], ["N", 0.2922, 0.5504, 0.3069], ["O", 0.2752, 0.9748, 0.815], ["O", 0.8434, 0.5483, 0.0197], ["O", 0.1505, 0.287, 0.719], ["Ca", 0.1372, 0.9688, 0.9654], ["Si", 0.0188, 0.0188, 0.4549], ["O", 0.9309, 0.4893, 0.217], ["Ca", 0.3614, 0.2022, 0.1474], ["Ca", 0.347, 0.6376, 0.6322], ["Si", 0.3254, 0.5117, 0.1719]]}, "structure_after_r2scan": {"lattice_angstrom": [[11.879, 0.279, 0.076], [0.279, 11.808, -0.194], [0.076, -0.194, 11.759]], "sites_fractional": [["Ca", 0.9797, 0.2733, 0.4337], ["O", 0.6106, 0.6969, 0.6588], ["Si", 0.2084, 0.3621, 0.6243], ["Si", 0.9305, 0.1694, 0.96], ["Si", 0.6748, 0.3008, 0.3635], ["Ca", 0.6713, 0.7983, 0.3046], ["Ca", 0.7977, 0.5326, 0.3648], ["O", 0.5113, 0.8658, 0.993], ["O", 0.6787, 0.3441, 0.6634], ["N", 0.4795, 0.3559, 0.8238], ["O", 0.93, 0.6712, 0.4356], ["Ca", 0.5087, 0.8473, 0.5423], ["Ca", 0.4904, 0.3289, 0.6113], ["O", 0.2567, 0.4755, 0.6854], ["O", 0.1939, 0.6539, 0.499], ["O", 0.0457, 0.1994, 0.0313], ["O", 0.565, 0.1425, 0.8961], ["Si", 0.8728, 0.5977, 0.1463], ["O", 0.491, 0.041, 0.1407], ["Ca", 0.0329, 0.8147, 0.2589], ["O", 0.929, 0.0835, 0.3755], ["O", 0.2805, 0.5889, 0.0739], ["Ca", 0.1941, 0.847, 0.5031], ["Ca", 0.5805, 0.505, 0.7859], ["O", 0.7477, 0.5296, 0.5708], ["O", 0.3247, 0.9692, 0.5795], ["O", 0.3426, 0.1366, 0.3279], ["O", 0.7545, 0.6369, 0.2078], ["O", 0.4948, 0.8244, 0.2056], ["O", 0.5614, 0.2734, 0.4374], ["Ca", 0.8316, 0.0262, 0.2213], ["Ca", 0.7124, 0.2225, 0.8006], ["Si", 0.2756, 0.6638, 0.3858], ["O", 0.4635, 0.5255, 0.1649], ["O", 0.9035, 0.3712, 0.6343], ["Ca", 0.07, 0.375, 0.1321], ["Ca", 0.4146, 0.021, 0.9193], ["Si", 0.3168, 0.9213, 0.7102], ["Ca", 0.9784, 0.2002, 0.6976], ["O", 0.0964, 0.2735, 0.2862], ["N", 0.8097, 0.0816, 0.6926], ["O", 0.8473, 0.8599, 0.3401], ["Ca", 0.0913, 0.1003, 0.2059], ["Ca", 0.4507, 0.677, 0.0454], ["O", 0.7553, 0.74, 0.909], ["O", 0.6309, 0.6531, 0.4313], ["Ca", 0.0438, 0.5631, 0.5485], ["Ca", 0.956, 0.4569, 0.8165], ["Ca", 0.6264, 0.4461, 0.1103], ["Ca", 0.4967, 0.5384, 0.3596], ["O", 0.1181, 0.4409, 0.9439], ["Ca", 0.177, 0.2544, 0.8981], ["N", 0.9986, 0.8903, 0.5024], ["O", 0.2234, 0.7708, 0.3132], ["Ca", 0.5292, 0.1056, 0.3468], ["Ca", 0.0693, 0.7839, 0.7518], ["Ca", 0.1075, 0.6281, 0.0074], ["O", 0.1433, 0.995, 0.3691], ["Ca", 0.3171, 0.4807, 0.8742], ["O", 0.8957, 0.2736, 0.8749], ["O", 0.9913, 0.6213, 0.7219], ["O", 0.7689, 0.537, 0.8129], ["O", 0.0628, 0.117, 0.5415], ["O", 0.6832, 0.9286, 0.1393], ["O", 0.1236, 0.3878, 0.5172], ["O", 0.4252, 0.6301, 0.8367], ["O", 0.8905, 0.8647, 0.7802], ["O", 0.6482, 0.4185, 0.2947], ["N", 0.7874, 0.3329, 0.4458], ["O", 0.6194, 0.5835, 0.9754], ["O", 0.6919, 0.1886, 0.2743], ["O", 0.8264, 0.143, 0.0439], ["O", 0.3554, 0.21, 0.9486], ["Si", 0.5491, 0.9122, 0.1186], ["Ca", 0.9019, 0.8433, 0.993], ["O", 0.0828, 0.7927, 0.9341], ["Si", 0.8916, 0.804, 0.4614], ["Si", 0.8816, 0.999, 0.7763], ["Si", 0.7464, 0.6073, 0.9318], ["O", 0.4494, 0.8977, 0.7421], ["O", 0.3125, 0.289, 0.5583], ["Si", 0.482, 0.2601, 0.9237], ["Si", 0.7779, 0.3858, 0.5814], ["O", 0.2484, 0.0312, 0.1039], ["O", 0.7878, 0.8179, 0.5517], ["O", 0.9601, 0.6967, 0.1239], ["O", 0.9911, 0.9512, 0.1355], ["O", 0.5305, 0.2946, 0.0529], ["O", 0.6012, 0.9561, 0.4328], ["O", 0.5194, 0.5192, 0.5701], ["Ca", 0.3185, 0.9413, 0.2509], ["Ca", 0.2477, 0.3474, 0.3619], ["O", 0.3904, 0.71, 0.4511], ["O", 0.2496, 0.8047, 0.688], ["Si", 0.6252, 0.602, 0.5569], ["N", 0.9701, 0.0534, 0.8717], ["Ca", 0.645, 0.1403, 0.0811], ["O", 0.2817, 0.3784, 0.1585], ["Ca", 0.7656, 0.0068, 0.5129], ["Ca", 0.253, 0.1199, 0.4944], ["Ca", 0.5569, 0.7713, 0.8313], ["Ca", 0.8143, 0.7017, 0.7056], ["N", 0.2975, 0.5383, 0.3161], ["O", 0.2561, 0.999, 0.8119], ["O", 0.8427, 0.5493, 0.0152], ["O", 0.1434, 0.2902, 0.719], ["Ca", 0.13, 0.9689, 0.9711], ["Si", 0.0266, 0.0184, 0.4492], ["O", 0.9312, 0.4929, 0.2121], ["Ca", 0.3533, 0.1918, 0.1423], ["Ca", 0.3454, 0.6326, 0.6417], ["Si", 0.3265, 0.5068, 0.1756]]}, "run_times": ["r²SCAN and HSE06 on the channel's crystal in our DFT code (8 atoms): 28 s on 16 vCPUs (AMD EPYC).", "melt and quench of the insulator on the channel with PET-MAD, 10 runs (256 atoms): 764 to 1,571 s each on 16 vCPUs (AMD EPYC, Intel Xeon).", "r²SCAN relaxation of the stack in our DFT code, 10 runs (256 atoms): 234 to 544 s each on 16 vCPUs (AMD EPYC, Intel Xeon).", "melt, quench and vibrations of the glass with PET-MAD, on its energy's gradient, 6 runs (112 atoms): 4,088 to 4,231 s each on 4 vCPUs (AMD EPYC).", "r²SCAN relaxation of the glass in our DFT code, 6 runs (112 atoms): 203 to 753 s each on 16 vCPUs (AMD EPYC, Intel Xeon).", "levels of the glass in our DFT code, once with HSE06 and twice with dielectric-dependent PBE0, 6 runs (112 atoms): 311 to 1,165 s each on 16 vCPUs (AMD EPYC, Intel Xeon)."]}